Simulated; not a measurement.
{"formula": "Ba2FeSbSe5", "space_group": "Pnma", "property": "effective masses", "method": {"name": "r²SCAN+rVV10 without spin–orbit coupling or phonons, as the bare bands' conductivity masses, averaged over each edge's carriers at 300 K", "program": "The DFT code and BoltzTraP2 26.3.1", "known_error": "We have no test on magnets or on bands as narrow as its electrons' and holes', whose masses depend strongly on the functional, and whose real carriers often hop as small polarons."}, "notes": ["A carrier's mass is the harmonic mean over directions.", "The distance to the next band is the least at one k-point, among the states within 0.1 eV of the edge.", "The masses are averaged over magnetic domains.", "Spin–orbit coupling on its heavy atoms can change the masses markedly.", "Spin–orbit coupling splits a degenerate valence top, and can make the holes' density-of-states mass lighter.", "The moments are held in their order, which a real crystal may have lost at 300 K. Another order, even of nearly the same energy, can halve or double a heavy mass.", "The remaining notes are on the crystal's structure and ground state.", "Without a U, the gap in r²SCAN+rVV10 of a compound with moments on an open d shell can be several times too narrow.", "r²SCAN+rVV10 can choose the wrong magnetic order, or give one to a crystal that really has none."], "values": {"electron_mass_mₑ": 5.2, "electron_masses_by_direction_mₑ": {"along b": 2.2, "along c": 8.9, "along a": 49}, "electron_density_of_states_mass_mₑ": 4.4, "effective_density_of_conduction_states_at_300_K_per_cm3": 2.3e+20, "distance_to_the_next_conduction_band_of_its_spin_eV": 0.0, "hole_mass_mₑ": 4.0, "hole_masses_by_direction_mₑ": {"along b": 1.9, "along a": 7.1, "along c": 12}, "hole_density_of_states_mass_mₑ": 4.0, "effective_density_of_valence_states_at_300_K_per_cm3": 2e+20, "distance_to_the_next_valence_band_of_its_spin_eV": 0.0}, "structure": {"cell": {"a": 12.644, "b": 9.13, "c": 9.201}, "sites": [["Ba", "8d", 0.1754, 0.0078, 0.121], ["Fe", "4c", 0.4023, 0.25, 0.3317], ["Sb", "4c", 0.4726, 0.25, 0.9853], ["Se", "4c", 0.0066, 0.25, 0.9598], ["Se", "4c", 0.2208, 0.25, 0.3895], ["Se", "4c", 0.2828, 0.25, 0.8808], ["Se", "8d", 0.0582, 0.5404, 0.6828]], "relaxed_in": "r²SCAN+rVV10", "starting_structure": "a calculated one from the Materials Cloud three-dimensional crystals database, as copied in the data set Massive Atomic Diversity"}, "ground_state": {"method": "r²SCAN+rVV10", "program": "dft", "energy_above_hull_meV_per_atom": 0, "magnetic_order": "antiferromagnetic"}, "notes_on_the_results": {"notes": ["Two bands of one spin meet at the valence top.", "The magnetic cell is twice as large as the crystal's primitive cell. That folds the bands, so the next band can be the same one, brought from another wavevector."]}, "run_times": {"this_property": ["r²SCAN+rVV10 single point with band energies, 11 runs (72 atoms, 16 k-points, spin-polarised): from 1.8 min (bands at 1 k-point) to 16 min (bands at 109 k-points) on 16 vCPUs (AMD EPYC), summing to 2.0 h.", "BoltzTraP2, band interpolation and Boltzmann transport (72 atoms, 62 bands, 249 irreducible k-points): 8 s on 4 vCPUs (Intel Xeon).", "Together these used 32 vCPU-hours."]}}